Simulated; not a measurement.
{"formula": "AcSeF", "space_group": "P6_3/mmc", "property": "relaxed structure and formation energy", "method": {"name": "r²SCAN", "program": "dft", "known_error": "On oxides and halides in our tests, it missed measured formation enthalpies by 0.07 eV per atom and volumes by 1% on average."}, "notes": ["A learned potential took the relaxation's first steps, and DFT finished it. No distortion of lower symmetry was looked for, except any that an order of spins or orbitals brings, so the crystal may be unstable against one.", "The values with spin–orbit coupling rest on a further run, with no atom moved. All the others leave it out.", "The hull is built from a list of measured and predicted phases of these elements, in the same method. Most of those were relaxed by a learned potential and then loosely by DFT, which in a few left the potential's cell as it was.", "The formation energy is relative to fcc Ac, trigonal Se and F₂ molecules.", "Actinium has no stable isotope, so this crystal is radioactive.", "The gap in r²SCAN is typically 20 to 30% too narrow, by our tests.", "With spin–orbit coupling a gap in r²SCAN is usually too narrow, so it needn't be nearer the real one than the gap without."], "structure": {"cell": {"a": 4.372, "c": 8.435}, "sites": [["Ac", "2c", "1/3", "2/3", 0.25], ["Se", "2a", 0, 0, 0], ["F", "2d", "1/3", "2/3", 0.75]], "relaxed_in": "r²SCAN", "before_relaxation": {"source": "a guess, made by putting other elements into another crystal's structure, and relaxing or resizing it with learned potentials", "space_group": "P6_3/mmc", "cell": {"a": 4.398, "c": 8.37}, "sites": [["Ac", "2c", "1/3", "2/3", 0.25], ["Se", "2a", 0, 0, 0], ["F", "2d", "1/3", "2/3", 0.75]]}}, "values": {"formation_energy_eV_per_atom": -3.424, "energy_above_hull_meV_per_atom": 0, "cohesive_energy_eV_per_atom": 5.73, "band_gap_eV": 2.6, "gap_is_direct": true, "least_direct_gap_eV": 2.6, "density_g_per_cm3": 7.73, "volume_Å3_per_atom": 23.28, "magnetic_order": "none", "formation_energy_with_spin_orbit_eV_per_atom": -3.418, "band_gap_with_spin_orbit_eV": 2.43, "least_direct_gap_with_spin_orbit_eV": 2.43, "dimensions_of_bonding": 3, "is_polar": false, "nearest_neighbours_Å": {"Ac–F": 2.52, "Ac–Se": 3.29}, "neighbours": {"Ac": "3 F at 2.52 Å and 6 Se at 3.29 Å", "Se": "6 Ac at 3.29 Å", "F": "3 Ac at 2.52 Å"}, "lowest_mixture_of_other_formulas": [{"formula": "Ac2SeF4", "space_group": "R-3m", "share_of_atoms": 0.583, "formation_energy_eV_per_atom": -4.102, "structure_is_by_analogy": true}, {"formula": "Ac2Se3", "space_group": "Pnma", "share_of_atoms": 0.417, "formation_energy_eV_per_atom": -2.378, "structure_is_by_analogy": true}], "energy_above_that_mixture_meV_per_atom": -41}, "notes_on_the_results": {"notes": ["Through its 6 Se and 3 F, Ac shares faces with 6 Ac, edges with 6 Ac, and corners with 6 Ac.", "Learned potentials relaxed some other structures of this formula and put them higher, and DFT didn't calculate them, so one may still be lower. The nearest are in space groups P4/nmm and P2_1/m, and are estimated to lie about 25 and 130 meV per atom higher.", "The relaxed crystal is itself among the listed phases, one built by analogy with a form of LaSeF.", "No moments survive from a start with parallel spins.", "The band gap is direct, at Γ."]}, "run_times": {"relaxation_and_ground_state": ["The learned potential PET-MAD, first guess at the structure, which DFT may not use (6 atoms): 14 s on 4 vCPUs (Intel Xeon).", "r²SCAN single point, 3 runs (6 atoms): from 5 s (75 k-points) to 11 s (81 k-points, spin-polarised) on 4 vCPUs (Intel Xeon), summing to 23 s.", "r²SCAN relaxation (6 atoms, 81 k-points, 5 steps): 29 s on 4 vCPUs (Intel Xeon).", "r²SCAN single point with band energies, 2 runs (6 atoms, 81 k-points): 6 s (bands at 3 k-points) and 10 s (bands at 60 k-points) on 4 vCPUs (Intel Xeon).", "r²SCAN+SOC single point with band energies (6 atoms, 75 k-points, bands at 8 k-points): 52 s on 4 vCPUs (Intel Xeon).", "r²SCAN+SOC single point with band energies (6 atoms, 75 k-points, with a search for the band edges over many further k-points): 19 s on 16 vCPUs (AMD EPYC).", "Together these used 14 vCPU-minutes."]}}